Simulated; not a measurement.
{"formula": "YPd3Ag2", "space_group": "Cmmm", "property": "optical response and colour of a metal", "method": {"name": "r²SCAN", "program": "dft", "known_error": "In our tests on 21 metals, its reflectance near 633 nm missed the measured one by 4 percentage points in the median, but by 19 to 28 in copper, TiN and AuAl₂, and in an earlier test by 38 in VN."}, "notes": ["The spectrum is that of independent particles, without local fields or spin–orbit coupling. The free electrons' damping isn't calculated, but taken as 0.1 eV. The transitions between bands are smeared by 0.1 eV, and their lifetimes, which would smooth peaks and dips, are left out.", "A reflectance is a flat surface's at normal incidence, and the colour is that of its mirror reflection in daylight. They and ε are means over polarisations. The film is free-standing and has that mean ε, and the sunlight is AM1.5G. The sphere is far smaller than the wavelength, and a value for a range is a mean over photon energy. The dip is the lowest clear local minimum from 390 to 750 nm, and its place is only rough.", "r²SCAN puts the filled d bands of Ag too high, so any transitions from them begin too low, in a true metal by some tenths of an eV.", "The lowest plasmon is taken as the first energy at which ε₁ rises through zero with an ε₂ under 2, or under 5 if that zero is sharp. The strongest peak of energy loss can lie far higher. Over 8 eV ε₁ often grazes zero, so the plasmon can be many eV wide, and another zero could have counted. Its energy hasn't been tested against measurement."], "values": {"unscreened_plasma_energy_of_free_electrons_eV": 4.87, "least_unscreened_plasma_energy_over_polarisations_eV": 4.12, "polarisation_of_plasmon_and_onset": "along c", "lowest_plasmon_eV": 8.09, "interband_onset_eV": null, "reflectance_percent": {"450 nm": 47, "550 nm": 46, "633 nm": 48, "650 nm": 49}, "permittivity_at_633_nm": {"ε1": 1.0, "ε2": 15}, "dip_in_reflectance": {"wavelength_nm": 510, "reflectance_percent": 45}, "interband_ε2": {"0.5 eV": 34, "0.75 eV": 28, "1 eV": 12, "1.25 eV": 17, "1.5 eV": 22, "2 eV": 15, "3 eV": 14, "5 eV": 7.3}, "colour_CIELAB": {"L*": 74, "a*": 2, "b*": 0, "C*": 2}, "sunlight_absorbed_by_an_opaque_piece_percent": 45, "daylight_through_a_10_nm_film_percent": 30, "width_of_hyperbolic_range_eV": 0.0, "absorption_of_a_small_sphere_in_water_um2_per_um3": {"400 to 700 nm": 16, "700 to 1350 nm": 7.3}, "mean_interband_ε2_from_800_to_2500_nm": 21}, "structure": {"cell": {"a": 4.188, "b": 12.624, "c": 3.927}, "sites": [["Y", "2a", 0, 0, 0], ["Pd", "2c", 0.5, 0, 0.5], ["Pd", "4j", 0, 0.1688, 0.5], ["Ag", "4i", 0, 0.329, 0]], "relaxed_in": "r²SCAN", "starting_structure": "a calculated one from the Alexandria database"}, "ground_state": {"method": "r²SCAN", "program": "dft", "energy_above_hull_meV_per_atom": 72, "magnetic_order": "none"}, "notes_on_the_results": {"notes": ["The free electrons' plasma energy is 4.87 eV (5.1 along a, 4.1 along b and 5.3 along c). The plasmon is given for light polarised along c, where the crystal conducts best. That polarisation's ε₁ first rises through zero at 1.26 eV, but with an ε₂ of 12 that is too damped to count as a plasmon. The lowest zero that is sharp, or has little loss, is the plasmon at 8.09 eV. By axis, the lowest plasmons are: 7.34 eV (a zero at 1.04 eV is too damped) along a, none under 8 eV (a zero at 1.33 eV is too damped) along b and none under 8 eV (a zero at 1.26 eV is too damped) along c.", "Up to 8 eV, the mean ε₂ of the transitions between bands has local peaks of 34 at 0.5 eV and 22 at 1.4 eV. For light polarised along c, the ε₂ of the transitions between bands is already over 1 at 0.3 eV, the lowest energy that is looked at, so no onset is given. A clear window, in which it stays under 1 just above the plasmon, is looked for only where the plasmon lies under 5 eV.", "At 633 nm, by axis, ε is −0.26 + 18i along a, 1.9 + 15i along b and 1.3 + 13i along c. Depending on the polarisation, it reflects 52% along a, 47% along b and 45% along c, a contrast of 7 points.", "The absorption of a small sphere of it in water has no strong, clear peak between 0.5 and 5 eV, but rises to 70 μm² per μm³ by 5 eV. The sphere's plasmon needs ε₁ near −3.5 and a small ε₂.", "From 1.62 eV to 3.27 eV, ε₁ is negative for one polarisation and positive for another, and that is the widest of several such stretches. But to count as hyperbolic it has to be larger in size than ε₂ in both, and no such range is 0.05 eV wide. Within that stretch it comes nearest at 2.44 eV, where ε is −2.7 + 15i along a, 5.1 + 13i along b and 4.6 + 13i along c."]}, "run_times": {"this_property": ["r²SCAN single point with independent-particle optics (6 atoms, 576 k-points, 288-point k-mesh for the optics, 105 bands, k·p interpolation between the k-points): 96 s on 4 vCPUs (Intel Xeon)."]}}